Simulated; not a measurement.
{"formula": "SrGe(PO4)2", "space_group": "C2/c", "property": "band gap", "method": {"name": "HSE06, without phonons or spin–orbit coupling, but for the values that name the coupling", "program": "dft"}, "notes": ["Coordinates of k are in the reciprocal axes of the conventional cell."], "values": {"band_gap_eV": 6.5, "gap_type": "indirect", "valence_top_at": "zone-boundary point k = (1, 0, 0)", "conduction_bottom_at": "Γ", "least_direct_gap_eV": 6.71, "least_direct_gap_at": "Γ", "band_gap_with_spin_orbit_eV": 6.5}, "structure": {"cell": {"a": 16.241, "b": 5.077, "c": 7.898, "beta": 115.28}, "sites": [["Sr", "4e", 0, 0.6979, 0.25], ["Ge", "4c", 0.25, 0.25, 0], ["P", "8f", 0.1473, 0.2411, 0.263], ["O", "8f", 0.0524, 0.2731, 0.1097], ["O", "8f", 0.1505, 0.0219, 0.8683], ["O", "8f", 0.1645, 0.4723, 0.404], ["O", "8f", 0.2252, 0.2345, 0.2043]], "relaxed_in": "r²SCAN", "starting_structure": "a measured one from the Crystallography Open Database"}, "ground_state": {"method": "r²SCAN", "program": "dft", "energy_above_hull_meV_per_atom": 0, "band_gap_eV": 5.3, "magnetic_order": "none"}, "notes_on_the_results": {"notes": ["Spin–orbit coupling doesn't change the gap in r²SCAN on this structure, and so is taken not to change HSE06's."], "on_the_method": {"known_error": "In our tests on 19 crystals other than halides to which it gave over 6 eV, HSE06 missed the measured gap, mostly an edge of absorption, by 0.65 eV on average, and was usually too narrow."}}, "run_times": {"this_property": ["HSE06 single point with band energies (24 atoms, 30 k-points, bands at 1 k-point): 32 s on 16 vCPUs (AMD EPYC).", "r²SCAN+SOC single point with band energies (24 atoms, 36 k-points, with a search for the band edges over many further k-points): 23 s on 16 vCPUs (AMD EPYC).", "Together these used 15 vCPU-minutes.", "Of these, the runs added for a study of the band edges with spin–orbit coupling (methods run: r²SCAN+SOC) used 6.1 vCPU-minutes.", "A calculation may also rest on runs that weren't added for it."]}}